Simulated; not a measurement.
{"formula": "Ni3Cu", "space_group": "P4/mmm", "property": "surface energy and work function", "of": {"face": "(1 0 2)", "termination": "Ni3Cu, with Ni3Cu at 2.02 Å beneath it as cut"}, "method": {"name": "r²SCAN on a slab", "program": "dft", "known_error": "In our r²SCAN tests on four faces of Fe and Ni, work functions were 0.25 to 1.0 eV too low, and Fe's mean surface energy matched measurement; other magnets' are untested."}, "notes": ["The slab was started in the crystal's magnetic order, and no other was tried at the face.", "The surface stress is rough: in our test on one face of a metal, it went from 0.8 to 1.9 N/m with the mesh and the thickness.", "The moments are sizes, for each element's outermost atoms, however deep those lie. Each is within a sphere whose radius is about 0.4 of its atom's shortest bond, so a change in that bond at the face changes the value by that alone.", "The cut breaks 33.0 Ni–Ni (2.44 to 2.47 Å), 18.8 Ni–Cu (2.51 Å) and 4.7 Cu–Cu (2.47 Å) bonds per nm², for the two new faces together.", "The slab is bare and stoichiometric. A learned potential (PET-OMat) chose its cut and starting positions, from which r²SCAN relaxed it. A reconstruction may have been missed, and no other thickness was tried.", "The remaining notes are on the crystal's structure and ground state.", "r²SCAN can give a metal moments that are too large, or that the real one lacks, and can choose the wrong order."], "caution": "The crystal's structure or ground state is in some doubt; see the notes after the results.", "structure": {"cell": {"a": 2.475, "c": 7.004}, "sites": [["Ni", "1a", 0, 0, 0], ["Ni", "2h", 0.5, 0.5, 0.2427], ["Cu", "1b", 0, 0, 0.5]], "relaxed_in": "r²SCAN", "starting_structure": "a calculated one from the Alexandria database", "slab": {"atoms": 48, "thickness_A": 12.1, "surface_cell": {"a": 2.47, "b": 17.15, "gamma": 90.0}}}, "values": {"surface_energy_J_per_m2": 2.0, "work_function_eV": 4.88, "tensile_surface_stress_averaged_over_directions_N_per_m": 2.1, "outer_atoms_move_out_from_slab_middle_A": {"Ni": -0.03, "Cu": 0.01}, "moment_within_spheres_of_topmost_atoms_μB": {"Ni": 0.8}, "their_moment_within_spheres_in_the_crystal_μB": {"Ni": 0.73}}, "ground_state": {"method": "r²SCAN", "program": "dft", "energy_above_hull_meV_per_atom": 32, "magnetic_order": "antiferromagnetic", "kind_of_order_is_decided_in_this_method": false}, "notes_on_the_results": {"notes": ["The remaining notes are on the crystal's structure and ground state.", "Another structure of this formula, one from Alexandria in space group R-3m, lies 6 meV per atom below the crystal.", "The magnetic order is undecided, since the lowest states are too close to rank with confidence."]}, "run_times": {"this_property": ["The learned potential PET-OMat, first guess at the structure, which DFT may not use (8 atoms): 9 s on 4 vCPUs (AMD EPYC).", "The learned potential PET-OMat, screening and relaxations of candidate slabs, 3 runs (at most 96 atoms): from 21 s (1 face) to 73 s (14 faces) on 16 vCPUs, summing to 2.1 min.", "r²SCAN relaxation in a fixed cell, 5 runs (spin-polarised, cell with vacuum): from 19 s (8 atoms, 225 k-points, 4 steps) to 7.0 min (40 atoms, 45 k-points, 5 steps) on 16 vCPUs (AMD EPYC), summing to 14 min.", "r²SCAN single point, 7 runs (spin-polarised): from 23 s (8 atoms, 2,420 k-points) to 5.7 min (40 atoms, 88 k-points, cell with vacuum) on 16 vCPUs (AMD EPYC), summing to 21 min.", "r²SCAN single point (8 atoms, 484 k-points, spin-polarised, cell with vacuum): 43 s on 4 vCPUs (AMD EPYC).", "Together these used 10 vCPU-hours.", "These runs were for 5 cuts of its faces together."]}}